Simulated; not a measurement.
{"reaction": "Ti(OEt)4 → TiH(OEt)3 + MeCHO", "what": "β-Hydride elimination from OEt in tetraethoxotitanium, in the gas", "ligands": {"OEt": "ethoxo"}, "about": "Each species is calculated as one uncharged molecule in vacuum, in its lowest form found, whatever its form in a real solid, liquid or vapour. Molecules are chosen to fill series, and some have never been made.", "series": ["β-Hydride elimination from OEt in M(OEt)4, in the gas", "β-Hydride elimination from X in TiX4, in the gas", "β-Hydride elimination from OEt in Ti(OEt)Z3, in the gas"], "method": {"program": "The DFT code, in Gaussian basis sets, with all electrons and scalar relativity (X2C).", "structures": "Shapes, conformers and spins were searched with the learned potential OrbMol-v2. The lowest few of each spin were then relaxed in PBE0-D3(BJ), which also gave the harmonic vibrations. That used x2c-TZVPPall on C and H, and the energies' basis on other atoms.", "energies": "Single points on those structures, each with a search for lower electronic states, in x2c-TZVPPall (quadruple zeta from K on) with added diffuse functions, and with no counterpoise correction. Open shells are unrestricted, and so is a singlet where that lowers it. Each species has the spin that is lowest in ωB97M-V, which is the main method. ωB97M(2) is a double hybrid.", "CCSD(T)": "On restricted Hartree–Fock orbitals, in x2c-TZVPPall, plus MP2's change on going to x2c-QZVPPall with added diffuse functions. Hf to Hg instead have cc-pwCVTZ-PP and cc-pwCVQZ-PP, with core potentials. The valence is correlated, with any shells just under it, and the rest is frozen. It isn't extrapolated to a complete basis.", "thermal_terms": "An ideal gas at 1 bar, of rigid rotors with PBE0-D3(BJ)'s unscaled harmonic vibrations. The entropy of modes under about 100 cm⁻¹ is damped by Grimme's formula. Only one conformer counts, so entropies and free energies of floppy molecules are rough. All the methods share these terms, and the spin–orbit shift.", "charges_and_bond_orders": "Intrinsic charges and spin populations come from the DFT code's own form of intrinsic atomic orbitals, and bond orders are Wiberg–Mayer indices in similar orbitals.", "spin_orbit_coupling": "Only degenerate radicals' first-order lowering is counted, from their PBE0 orbitals, or for a free atom from the DFT code's built-in PBE atom."}, "check_against_measurements": "This kind of step is unchecked, as the check had no such case. On 16 measured enthalpies of reductive elimination (of H2, CH4, SiH4 or a halogen, mostly from groups 13 and 14), ωB97M-V is off by a mean of 11 kJ/mol (3.7%), and passes the marks that were set beforehand.", "check_of_the_search": "Of 139 random reactions that were searched again, with 2.5 times the effort and other random starts, 0 of 263 species and 2 of 32 saddles came out over 4 kJ/mol lower. The largest fall in a barrier was 41 kJ/mol (13%). The reaction enthalpies moved by a mean of 0.1 kJ/mol (0.04%). That leaves out 1 whose repeat hadn't ended.", "products_less_reactants": {"enthalpy_at_298_K_kJ_per_mol": {"ωB97M-V": 202.4, "PBE0-D3(BJ)": 215.9, "r²SCAN-D4": 218.5, "ωB97M(2)": 208.8, "CCSD(T)": 212.1}, "agreement": "The 5 values agree on its sign. They span 16 kJ/mol, or 8% of ωB97M-V's.", "its_parts_kJ_per_mol": {"ωB97M-V electronic energy": 222.4, "spin–orbit shift": 0.0, "PBE0-D3(BJ) zero-point energy": -20.9, "heating to 298 K": 0.9}, "PBE0-D3(BJ)_entropy_at_298_K_J_per_mol_K": 173, "ωB97M-V_Gibbs_energy_at_1_bar_kJ_per_mol": {"298 K": 151, "500 K": 113, "700 K": 74}, "D3(BJ)_dispersion's_part_of_PBE0's_value_kJ_per_mol": 15.3}, "barrier": {"path": "One step, in the reactant's spin, in which a hydrogen moves from the ligand's β carbon to the centre, through a four-membered ring. No other mechanism was searched, and one may be faster.", "search": "It's the lowest found in 48 tries with the learned potential OrbMol-v2, refined in PBE0-D3(BJ). It was followed downhill to both sides in PBE0-D3(BJ) too.", "check_against_measurements": "This reaction counts as unchecked, as the check had too few cases like it. A check on 9 measured activation energies (of β-hydride elimination from alkyls of B, Al and Ga, and of the decay of SiH4, Si2H6 and GeH4) missed its marks, as only 5 gave a saddle in PBE0. With ωB97M-V added for such saddles, 9 of the same cases give one, and ωB97M-V is off by a mean of 10 kJ/mol (6.3%), and most on Si2H6, whose saddle lies under its products. Its changes between like molecules are 83% off, and too few are clear for a verdict.", "notes": ["In enthalpy the saddle lies below the separate products, so parting those takes more than this barrier."], "from_the_separate_reactants_to_the_saddle_without_tunnelling": {"enthalpy_at_298_K_kJ_per_mol": {"ωB97M-V": 199.3, "PBE0-D3(BJ)": 210.2, "r²SCAN-D4": 203.6, "ωB97M(2)": 203.6, "CCSD(T)": 205.7}, "agreement": "The 5 values agree on its sign. They span 11 kJ/mol, or 5% of ωB97M-V's.", "its_parts_kJ_per_mol": {"ωB97M-V electronic energy": 216.2, "spin–orbit shift": 0.0, "PBE0-D3(BJ) zero-point energy": -15.6, "heating to 298 K": -1.3}, "PBE0-D3(BJ)_entropy_at_298_K_J_per_mol_K": -13, "ωB97M-V_Gibbs_energy_at_1_bar_kJ_per_mol": {"298 K": 203, "500 K": 203, "700 K": 203}, "D3(BJ)_dispersion's_part_of_PBE0's_value_kJ_per_mol": 0.1}, "saddle_in_PBE0-D3(BJ)": {"imaginary_wavenumber_cm⁻¹": 117, "breaking": [{"bond": "C–H", "length_Å": 2.121, "order": 0.11}, {"bond": "Ti–O", "length_Å": 2.519, "order": 0.14}], "forming": [{"bond": "Ti–H", "length_Å": 1.743, "order": 0.67}], "moving_hydrogen's_intrinsic_charge_e": -0.33, "centre's_intrinsic_charge_e": 1.38, "atoms_Å": "Ti 0.000 0.000 0.000; C 0.996 -3.635 -0.003; C 1.570 -2.413 -0.686; O 0.590 -1.432 -0.882; H 0.610 -3.375 0.985; H 1.765 -4.401 0.115; H 0.177 -4.052 -0.590; H 2.393 -1.997 -0.091; H 1.976 -2.685 -1.667; C -1.950 0.345 3.284; C -1.906 0.915 1.907; O -1.052 1.703 1.529; H -2.642 0.958 3.871; H -0.967 0.375 3.749; H -2.338 -0.673 3.267; H -1.167 -0.845 0.981; H -2.788 0.713 1.276; C -0.228 2.963 -2.506; C -1.243 2.277 -1.618; O -0.803 1.008 -1.235; H -0.030 2.365 -3.397; H -0.599 3.942 -2.820; H 0.713 3.108 -1.973; H -1.442 2.879 -0.724; H -2.191 2.158 -2.156; C 2.255 2.750 0.884; C 2.051 1.498 1.709; O 1.406 0.496 0.980; H 1.291 3.166 0.588; H 2.833 2.529 -0.014; H 2.792 3.505 1.463; H 3.016 1.106 2.051; H 1.451 1.732 2.595"}}, "rates": {"method": "Transition-state theory for this one path, with no tunnelling or recrossing. It's capped where the step or its reverse would outrun the collisions of hard spheres 5 Å across. It's the forward rate alone, in the high-pressure limit, so a small molecule at a reactor's pressure can be far slower, and a surface far faster. The rates aren't checked against measurements, and an error of 10 kJ/mol changes one 8-fold at 300 °C. The methods share their entropies, whose error can be tenfold too, and isn't in the spread.", "200 °C": {"log10_of_the_rate_per_s": {"ωB97M-V": -9.5, "PBE0-D3(BJ)": -10.7, "r²SCAN-D4": -9.9, "ωB97M(2)": -9.9, "CCSD(T)": -10.2}, "spread_across_methods_in_powers_of_ten": 1.2, "in_ωB97M-V": {"set_by": "the saddle", "ΔH_kJ_per_mol": 199, "log10_of_the_prefactor_of_exp(−ΔH/RT)_per_s": 12.5}}, "300 °C": {"log10_of_the_rate_per_s": {"ωB97M-V": -5.5, "PBE0-D3(BJ)": -6.4, "r²SCAN-D4": -5.8, "ωB97M(2)": -5.9, "CCSD(T)": -6.0}, "spread_across_methods_in_powers_of_ten": 1.0, "in_ωB97M-V": {"set_by": "the saddle", "ΔH_kJ_per_mol": 199, "log10_of_the_prefactor_of_exp(−ΔH/RT)_per_s": 12.7}}, "400 °C": {"log10_of_the_rate_per_s": {"ωB97M-V": -2.6, "PBE0-D3(BJ)": -3.5, "r²SCAN-D4": -2.9, "ωB97M(2)": -3.0, "CCSD(T)": -3.1}, "spread_across_methods_in_powers_of_ten": 0.8, "in_ωB97M-V": {"set_by": "the saddle", "ΔH_kJ_per_mol": 199, "log10_of_the_prefactor_of_exp(−ΔH/RT)_per_s": 12.9}}}, "species": [{"species": "Ti(OEt)4", "name": "tetraethoxotitanium", "formula": "C8H20O4Ti", "spin": "singlet", "starts_relaxed": {"by the learned potential": 48, "by DFT, until clearly higher": 2}, "in_PBE0-D3(BJ)": {"bonds_to_the_centre": [{"ligand": "OEt", "count": 4, "distances_Å": {"Ti–O": 1.797}, "bond_order": 0.96, "relaxed_force_constant_N_per_m": 332, "ligand's_intrinsic_charge_e": -0.38}], "angles_degrees": {"O–Ti–O": [108, 109, 110, 111, 112]}, "centre's_charge_e": {"intrinsic": 1.49, "Bader": 2.32}, "dipole_moment_D": 0.45, "highest_filled_level_eV": -7.48, "orbital_gap_eV": 6.9, "zero_point_energy_kJ_per_mol": 737.7, "entropy_at_298_K_J_per_mol_K": 611, "strongest_harmonic_infrared_bands_[cm⁻¹,km/mol]": [[633, 507], [1165, 606], [1177, 682], [1180, 500], [3010, 320]], "atoms_Å": "Ti 0.000 0.000 0.000; C -1.296 -3.395 -0.333; C -0.127 -2.803 -1.092; O 0.410 -1.695 -0.432; H -0.987 -3.695 0.670; H -1.684 -4.275 -0.851; H -2.104 -2.667 -0.241; H 0.666 -3.551 -1.204; H -0.444 -2.513 -2.102; C -0.270 -1.049 3.322; C -1.507 -0.655 2.542; O -1.194 -0.013 1.341; H 0.328 -0.169 3.566; H 0.350 -1.735 2.740; H -0.547 -1.545 4.255; H -2.110 -1.545 2.324; H -2.131 0.019 3.139; C 0.124 2.941 -2.128; C -0.630 1.680 -2.489; O -0.761 0.816 -1.400; H 1.130 2.700 -1.778; H 0.208 3.597 -2.997; H -0.396 3.483 -1.336; H -1.635 1.932 -2.847; H -0.119 1.157 -3.307; C 1.264 2.766 1.908; C 2.169 1.668 1.393; O 1.510 0.810 0.512; H 0.404 2.343 2.430; H 0.894 3.377 1.083; H 1.805 3.414 2.600; H 3.030 2.101 0.872; H 2.564 1.080 2.231"}}, {"species": "TiH(OEt)3", "name": "triethoxohydridotitanium", "formula": "C6H16O3Ti", "spin": "singlet", "starts_relaxed": {"by the learned potential": 48, "by DFT, until clearly higher": 3}, "in_PBE0-D3(BJ)": {"bonds_to_the_centre": [{"ligand": "H", "count": 1, "distances_Å": {"Ti–H": 1.703}, "bond_order": 0.84, "relaxed_force_constant_N_per_m": 170, "ligand's_intrinsic_charge_e": -0.32}, {"ligand": "OEt", "count": 3, "distances_Å": {"Ti–O": 1.773}, "bond_order": 1.03, "relaxed_force_constant_N_per_m": 392, "ligand's_intrinsic_charge_e": -0.34}], "angles_degrees": {"H–Ti–O": [105], "O–Ti–O": [113]}, "centre's_charge_e": {"intrinsic": 1.33, "Bader": 2.19}, "dipole_moment_D": 3.08, "highest_filled_level_eV": -7.66, "orbital_gap_eV": 7.0, "zero_point_energy_kJ_per_mol": 571.1, "entropy_at_298_K_J_per_mol_K": 521, "strongest_harmonic_infrared_bands_[cm⁻¹,km/mol]": [[684, 311], [1187, 1271], [1737, 342], [3019, 209], [3130, 168]], "atoms_Å": "Ti 0.000 0.000 0.000; H -0.858 -1.459 -0.187; C 1.273 0.949 3.257; C -0.198 1.021 2.912; O -0.451 0.606 1.604; H 1.437 1.269 4.288; H 1.644 -0.071 3.147; H 1.855 1.596 2.598; H -0.779 0.387 3.591; H -0.569 2.046 3.030; C 3.044 0.509 -1.897; C 2.988 -0.397 -0.688; O 1.711 -0.445 -0.126; H 2.347 0.169 -2.666; H 2.777 1.532 -1.625; H 4.050 0.517 -2.320; H 3.279 -1.417 -0.963; H 3.693 -0.055 0.079; C -1.610 3.145 -0.797; C -1.140 2.185 -1.867; O -0.554 1.040 -1.324; H -0.772 3.476 -0.181; H -2.072 4.024 -1.251; H -2.342 2.666 -0.145; H -1.982 1.874 -2.495; H -0.410 2.672 -2.524"}}, {"species": "MeCHO", "name": "acetaldehyde", "formula": "C2H4O", "smiles": "CC=O", "spin": "singlet"}], "run_times": ["search over shapes, conformers and spins, with the learned potential OrbMol-v2, 3 runs (7 to 33 atoms): 18 to 413 s each on 4 vCPUs (AMD EPYC).", "PBE0-D3(BJ) relaxations and vibrations, in the DFT code, 2 runs (26 to 33 atoms): 253 to 264 s each on 16 vCPUs (AMD EPYC).", "single points in four functionals, with PBE0's charges and bond orders, in the DFT code, 3 runs (26 to 33 atoms): 96 to 134 s each on 16 vCPUs (AMD EPYC).", "PBE0-D3(BJ) relaxations and vibrations, in the DFT code (7 atoms): 23 s on 4 vCPUs (AMD EPYC).", "single points in four functionals, with PBE0's charges and bond orders, in the DFT code (7 atoms): 18 s on 4 vCPUs (AMD EPYC).", "CCSD(T) in a triple-zeta basis, and MP2 in a quadruple-zeta one, in the DFT code, 3 runs (26 to 33 atoms): 32 to 59 s each on one H200.", "CCSD(T) in a triple-zeta basis, and MP2 in a quadruple-zeta one, in the DFT code (7 atoms): 10 s on 4 vCPUs (AMD EPYC).", "search for the saddle point, with the learned potential OrbMol-v2 (33 atoms): 1,129 s on 4 vCPUs (AMD EPYC).", "PBE0-D3(BJ) saddle search and vibrations, in the DFT code (33 atoms): 665 s on 16 vCPUs (AMD EPYC)."]}